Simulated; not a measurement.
{"formula": "Nb2IrGa3", "space_group": "P6_3/mmc", "property": "plasma frequency and Fermi velocity", "method": {"name": "r²SCAN", "program": "The DFT code and BoltzTraP2 26.3.1", "known_error": "In our tests on 28 metals, its plasma frequencies missed the measured ones by 13% in the median and were mostly too high, most of all in the magnets Fe and FeSn, at 1.7 and 2.6 times the measured."}, "notes": ["BoltzTraP2 interpolated the bands from 105 irreducible k-points. The sums over the Fermi surface are at 300 K, without spin–orbit coupling. The plasma frequency is Drude's, unscreened. All electrons are taken to have one mean free path λ, which isn't calculated. Correlations that make electrons heavier are left out."], "values": {"plasma_frequency_eV": 2.81, "rms_fermi_velocity_1e5_m_per_s": 3.54, "resistivity_times_mean_free_path_1e-16_ohm_m2": 23.5, "lowest_plasma_frequency_eV": 2.6, "highest_plasma_frequency_eV": 3.2, "resistivity_times_mean_free_path_along_best_axis_1e-16_ohm_m2": 17.5, "resistivity_times_mean_free_path_along_worst_axis_1e-16_ohm_m2": 28.4}, "structure": {"cell": {"a": 5.148, "c": 8.013}, "sites": [["Nb", "4f", "1/3", "2/3", 0.0737], ["Ir", "2a", 0, 0, 0], ["Ga", "6h", 0.8282, 0.6564, 0.25]], "relaxed_in": "r²SCAN", "starting_structure": "a calculated one from the Alexandria database"}, "ground_state": {"method": "r²SCAN", "program": "dft", "energy_above_hull_meV_per_atom": 0, "magnetic_order": "none"}, "notes_on_the_results": {"notes": ["The plasma frequency is 2.60 eV in the ab plane and 3.20 along c, with a root mean square of 2.81. On their own k-mesh, these sums have 0.37 states per eV and atom at the Fermi level.", "The resistivity times λ is 28.4 × 10⁻¹⁶ Ω m² in the ab plane and 17.5 along c, with a harmonic mean of 23.5."]}, "run_times": {"this_property": ["r²SCAN single point with band energies (12 atoms, 320 k-points, bands at 48 k-points): 21 s on 4 vCPUs (AMD EPYC).", "r²SCAN single point with band energies, 2 runs (12 atoms, 320 k-points): 9 s (bands at 105 k-points) and 19 s (bands at 320 k-points) on 16 vCPUs (AMD EPYC).", "BoltzTraP2, band interpolation and Boltzmann transport, 2 runs (12 atoms, 5 bands): 4 s (48 irreducible k-points) and 5 s (105 irreducible k-points) on 4 vCPUs (AMD EPYC).", "Together these used 9.5 vCPU-minutes."]}}